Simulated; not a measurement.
{"formula": "LaMgNiAl", "space_group": "Cmc2_1", "property": "plasma frequency and Fermi velocity", "method": {"name": "r²SCAN", "program": "The DFT code and BoltzTraP2 26.3.1", "known_error": "In our tests on 28 metals, its plasma frequencies missed the measured ones by 13% in the median and were mostly too high, most of all in the magnets Fe and FeSn, at 1.7 and 2.6 times the measured."}, "notes": ["BoltzTraP2 interpolated the bands from 571 irreducible k-points. The sums over the Fermi surface are at 300 K, without spin–orbit coupling. The plasma frequency is Drude's, unscreened. All electrons are taken to have one mean free path λ, which isn't calculated. Correlations that make electrons heavier are left out."], "structure": {"cell": {"a": 4.409, "b": 9.835, "c": 7.514}, "sites": [["La", "4a", 0, 0.0521, 0], ["Mg", "4a", 0, 0.3413, 0.1872], ["Ni", "4a", 0, 0.212, 0.4896], ["Al", "4a", 0, 0.3369, 0.7957]], "relaxed_in": "r²SCAN", "starting_structure": "a calculated one from the Open Quantum Materials Database"}, "values": {"plasma_frequency_eV": 2.73, "rms_fermi_velocity_1e5_m_per_s": 4.01, "resistivity_times_mean_free_path_1e-16_ohm_m2": 27.6, "lowest_plasma_frequency_eV": 2.53, "highest_plasma_frequency_eV": 2.89, "resistivity_times_mean_free_path_along_best_axis_1e-16_ohm_m2": 24.9, "resistivity_times_mean_free_path_along_worst_axis_1e-16_ohm_m2": 33.1}, "ground_state": {"method": "r²SCAN", "program": "dft", "energy_above_hull_meV_per_atom": 27, "magnetic_order": "none"}, "notes_on_the_results": {"notes": ["The plasma frequency is 2.89 eV along a, 2.75 along c and 2.53 along b, with a root mean square of 2.73. On their own k-mesh, these sums have 0.36 states per eV and atom at the Fermi level.", "The resistivity times λ is 24.9 × 10⁻¹⁶ Ω m² along a, 26.3 along c and 33.1 along b, with a harmonic mean of 27.6."]}, "run_times": {"this_property": ["r²SCAN single point with band energies (8 atoms, 288 k-points, bands at 90 k-points): 27 s on 4 vCPUs (AMD EPYC).", "r²SCAN single point with band energies, 4 runs (8 atoms, 288 k-points): from 15 s (bands at 571 k-points) to 18 s (bands at 320 k-points) on 16 vCPUs (AMD EPYC), summing to 66 s.", "BoltzTraP2, band interpolation and Boltzmann transport, 3 runs (8 atoms, 6 bands): from 4 s (90 irreducible k-points) to 5 s (571 irreducible k-points) on 4 vCPUs (AMD EPYC), summing to 13 s.", "Together these used 20 vCPU-minutes."]}}